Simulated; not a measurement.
{"formula": "BaYAgSe2S", "space_group": "Cmcm", "property": "Seebeck coefficient against doping and temperature", "of": {"carriers": "electrons"}, "method": {"name": "Boltzmann equation at a constant relaxation time, on HSE06's bands with spin–orbit coupling, as our own script fitted them to its levels and r²SCAN's", "program": "The DFT code and BoltzTraP2 26.3.1", "known_error": "In our only tests with gaps over 1 eV in r²SCAN, on three oxides and TiCoSb, whose gaps reach 2.2 eV, it fell short of all 14 measured coefficients, typically by a third. Our checks add no k-points between the lines that a note describes, so a value can occasionally be off by several times what they show, above all where many bands cross near an edge, as in a supercell."}, "notes": ["Each mass is that of one parabolic band with as many electrons and the same conductivity or Seebeck coefficient.", "The values without an axis are for grains of all orientations side by side.", "While one sign of carrier conducts, the coefficient depends on how the relaxation time changes with energy, and not on its length. The second set of values has scattering in proportion to the density of states, which in doped crystals missed measurements by more, nearly always falling short, and sometimes had the wrong sign.", "The highest power factor is sought among the dopings of 10¹⁷ to 10²¹ per cm³ that give the coefficient the carriers' own sign, and leave the Fermi level within 0.5 eV of the gap.", "Doping only moves the Fermi level in the static crystal's bands, which is crude at 10²¹ per cm³. Phonon drag and polarons are left out, and whether the crystal can be so doped or so heated isn't calculated.", "The remaining notes are on the crystal's structure and ground state.", "r²SCAN+rVV10 puts Cu's and Ag's filled d levels too high, so such a compound's gap is typically 0.6 to 1.1 eV too narrow, and can close."], "structure": {"cell": {"a": 4.218, "b": 13.945, "c": 10.44}, "sites": [["Ag", "4c", 0, 0.4714, 0.25], ["Ba", "4c", 0, 0.7413, 0.25], ["Y", "4a", 0, 0, 0], ["Se", "8f", 0, 0.361, 0.0488], ["S", "4c", 0, 0.0733, 0.25]], "relaxed_in": "r²SCAN+rVV10", "starting_structure": "a calculated one from the Open Quantum Materials Database"}, "values": {"net_doping_per_cm3": [1e+18, 1e+19, 1e+20, 1e+21], "seebeck_coefficient_microvolt_per_K": {"300 K": [-430, -238, -84, -22], "600 K": [-523, -327, -148, -44], "900 K": [-580, -382, -196, -64]}, "seebeck_coefficient_with_scattering_by_density_of_states_microvolt_per_K": {"300 K": [-384, -194, -54, -6], "600 K": [-472, -276, -105, -14], "900 K": [-524, -327, -144, -26]}, "seebeck_coefficient_by_axis_microvolt_per_K": {"a": {"300 K": [-432, -239, -86, -25], "600 K": [-527, -331, -152, -51], "900 K": [-585, -388, -202, -74]}, "b": {"300 K": [-430, -237, -84, -16], "600 K": [-522, -326, -148, -31], "900 K": [-576, -379, -192, -44]}, "c": {"300 K": [-426, -233, -79, -21], "600 K": [-514, -318, -139, -38], "900 K": [-567, -370, -183, -52]}}, "conductivity_over_relaxation_time_1e18_per_ohm_m_s": {"300 K": [0.049, 0.49, 4.7, 39], "600 K": [0.047, 0.47, 4.6, 39], "900 K": [0.046, 0.46, 4.5, 38]}, "conductivity_over_relaxation_time_by_axis_1e18_per_ohm_m_s": {"a": {"300 K": [0.078, 0.78, 7.6, 71], "600 K": [0.077, 0.77, 7.6, 71], "900 K": [0.076, 0.76, 7.5, 71]}, "b": {"300 K": [0.04, 0.39, 3.8, 29], "600 K": [0.038, 0.38, 3.7, 28], "900 K": [0.036, 0.36, 3.5, 26]}, "c": {"300 K": [0.03, 0.29, 2.7, 18], "600 K": [0.027, 0.27, 2.5, 17], "900 K": [0.025, 0.25, 2.4, 16]}}, "undoped_seebeck_coefficient_microvolt_per_K": {"900 K": -255}, "undoped_seebeck_coefficient_with_scattering_by_density_of_states_microvolt_per_K": {"900 K": -602}, "undoped_seebeck_coefficient_by_axis_microvolt_per_K": {"a": {"900 K": -402}, "b": {"900 K": -66}, "c": {"900 K": -161}}, "undoped_conductivity_over_relaxation_time_1e18_per_ohm_m_s": {"900 K": 9.6e-06}, "undoped_conductivity_over_relaxation_time_by_axis_1e18_per_ohm_m_s": {"a": {"900 K": 1.5e-05}, "b": {"900 K": 8.6e-06}, "c": {"900 K": 5.6e-06}}, "undoped_carriers_of_each_sign_per_cm3": {"900 K": 130000000000000.0}, "fermi_level_above_the_conduction_band_bottom_eV": {"300 K": [-0.06, 0.0, 0.12, 0.5], "600 K": [-0.18, -0.06, 0.1, 0.49], "900 K": [-0.33, -0.14, 0.07, 0.48]}, "conductivity_mass_in_electron_masses": {"300 K": [0.57, 0.58, 0.6, 0.72], "600 K": [0.6, 0.6, 0.61, 0.73], "900 K": [0.62, 0.62, 0.63, 0.75]}, "seebeck_mass_in_electron_masses": {"300 K": [0.61, 0.61, 0.63, 0.75], "600 K": [0.63, 0.63, 0.65, 0.74], "900 K": [0.65, 0.65, 0.66, 0.72]}, "highest_power_factor_over_relaxation_time_1e10_W_per_m_K2_s": {"300 K": 3.5, "600 K": 10, "900 K": 19}, "doping_at_that_power_factor_per_cm3": {"300 K": 4e+19, "600 K": 1e+20, "900 K": 3e+20}, "seebeck_coefficient_at_that_power_factor_microvolt_per_K": {"300 K": -128, "600 K": -127, "900 K": -126}, "gap_of_these_bands_eV": 2.09}, "ground_state": {"method": "r²SCAN+rVV10", "program": "dft", "energy_above_hull_meV_per_atom": 0, "magnetic_order": "none"}, "notes_on_the_results": {"notes": ["The bands are r²SCAN's, corrected by a fit to HSE06's own levels at 36 k-points. Near the edges the fit misses a point that is left out of it by about 2 meV, on average.", "The bands have a gap of 2.09 eV, against a gap of 1.64 eV in r²SCAN with spin–orbit coupling.", "Within 0.3 eV of their bottom, the conduction bands have minima at the zone-boundary point k = (0, 1, 0) (one valley). Here k is in the reciprocal axes of the conventional cell. Valleys with a barrier of under 15 meV between them count as one. Where two bands cross, the interpolation can make the crossing look like a valley.", "The sums count the calculated bands' states within 1.2 eV of the band edges, with BoltzTraP2's limit on the Fermi function's argument (fd._FD_XMAX) set to 60. For the second set, our script finds the mean squared velocity at each energy in bins of 0.005 meV, on up to eight randomly shifted k-meshes.", "BoltzTraP2 interpolated the bands from 341 k-points that symmetry leaves distinct, and misses further points near the edges by about 1 meV. The crystal's lattice planes lie up to 10.4 Å apart, so each k-point near a band edge was put on a line of 12 across the zone, at right angles to those planes. As a check, the sums were repeated with lines of half as many, and with a Fourier series that is smoother from one line to the next, each time with other random shifts. That changes the given tables of Seebeck coefficients and conductivities by 5% or less, with a coefficient's size taken as at least 86 μV/K and at most 500.", "The undoped values hang on the gap, and the coefficient above all on the assumption that electrons and holes have the same relaxation time. At 900 K they hold only for a perfect crystal, since a real one's defects can outnumber so few carriers. At 300 and 600 K so few carriers cross the gap that they aren't given."]}, "run_times": {"this_property": ["r²SCAN single point, 2 runs (12 atoms): 11 s (48 k-points) and 18 s (144 k-points) on 4 vCPUs (AMD EPYC).", "r²SCAN single point with band energies, 2 runs (12 atoms, 48 k-points): 13 s (bands at 8 k-points) and 21 s (bands at 52 k-points) on 4 vCPUs (AMD EPYC).", "r²SCAN+SOC single point with band energies, 5 runs (12 atoms, 48 k-points): from 7 s (bands at 4 k-points) to 41 s (bands at 89 k-points) on 16 vCPUs (AMD EPYC), summing to 1.8 min.", "Gaussian-process model of a hybrid's correction to the bands, 3 runs: 1 s each on 4 vCPUs (AMD EPYC), summing to 3 s.", "HSE06+SOC single point with band energies, 2 runs (12 atoms, 12 k-points, light settings): 2.2 min (bands at 12 k-points) and 2.6 min (bands at 18 k-points) on 16 vCPUs (AMD EPYC).", "r²SCAN+SOC single point with band energies, 2 runs (12 atoms, 48 k-points): 1.8 min (bands at 95 k-points) and 2.1 min (bands at 94 k-points) on 16 vCPUs (Intel Xeon).", "BoltzTraP2, band interpolation and Boltzmann transport, 3 runs (12 atoms, 9 bands): from 8 s (239 irreducible k-points) to 10 s (341 irreducible k-points) on 4 vCPUs (AMD EPYC), summing to 28 s.", "BoltzTraP2, band interpolation and search for valleys (12 atoms, 9 bands, 158 irreducible k-points): 2 s on 4 vCPUs (AMD EPYC).", "Together these used 2.9 vCPU-hours."]}}